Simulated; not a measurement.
{"material": "amorphous Al₀.₆Zr₀.₄O₁.₇ on GaN", "family": "amorphous insulators on GaN and silicon carbide", "design": {"channel": "GaN", "host": "Al", "guest": "Zr", "share": 0.4, "nitrogen": 0}, "what": "one cell of amorphous Al₀.₆Zr₀.₄O₁.₇", "formula": "Al24Zr16O68", "method": "Quenched from the melt with the learned potential PET-MAD, which also gave the vibrations, and relaxed with its cell in r²SCAN (our DFT code). The gap with vibrations is from one snapshot, so its difference from the gap at rest is noisy. A gap is at Γ. It passes over one filled level for every 20 anions, and up to as many empty ones that are spread over fewer than ten atoms. The optical permittivity is from r²SCAN in VASP.", "check_against_measurements": {"summary": "Barriers for holes were compared with 18 photoemission values from three groups, mostly of simple oxides on GaN. A change of insulator within one group's values was 0.63 eV off, against 1.03 eV for predicting no change, but among the metal oxides alone it was hardly better than predicting no change. Barriers for electrons failed the same check (1.6 eV off, no better than no change), and oxynitrides, the interface's own dipole and the other properties are unchecked.", "properties": {"barrier for holes": {"bar": "missed, with an error in a change of 0.63 eV, where 0.5 was allowed and predicting no change gives 1.03", "least_change_taken_as_resolved": "0.65 eV"}}, "failed": {"barrier for electrons": "an error in a change of 1.63 eV, against a bar of 0.50 and 1.60 for predicting no change"}}, "known_limit": "Against 12 measured cases on GaN and SiC, ten of this method's conduction edges were within about 0.8 eV, as often high as low. MgO's was about 3 eV too low, and that of an oxide of Al and Ti 1.5 eV too high. So a change in the barrier for electrons between insulators was no better than predicting none.", "caveats": ["By our own rule, a cell is partly crystallised if its cations' strongest Bragg peak is over half a perfect crystal's. Glassy ones have 0.15 to 0.4 of it, and some lie between.", "The hybrid's gaps of these glasses can miss those of real films by about 2 eV either way. Silica's is 9.9 eV against a measured 8.9 (Afanas'ev and Stesmans, 2000), and MgO's barriers on GaN are 2.3 eV for holes and 0.1 for electrons, against a measured 1.2 and 2.8 (Supardan and colleagues, 2019)."], "quench_ps": 14.4, "partly_crystallised": false, "density_g_cm3": 4.136, "optical_permittivity_zz": 3.625, "gap_ev": {"r2scan": 4.171, "hse06": 5.303, "dielectric_dependent_pbe0": 6.333, "dielectric_dependent_pbe0_with_vibrations": 6.315}, "cations": {"Al": {"anions_around": 4.625, "median_bond_angstrom": 1.819}, "Zr": {"anions_around": 6.5, "median_bond_angstrom": 2.12}}, "largest_force_left_ev_angstrom": 0.033, "structure_from_learned_potential": {"lattice_angstrom": [[10.885, 0.0, 0.0], [0.0, 10.885, 0.0], [0.0, 0.0, 10.885]], "sites_fractional": [["Al", 0.0654, 0.9422, 0.1201], ["O", 0.7811, 0.8326, 0.4571], ["O", 0.2569, 0.261, 0.2695], ["Al", 0.2787, 0.0156, 0.6603], ["Zr", 0.857, 0.1004, 0.1154], ["O", 0.4137, 0.884, 0.1452], ["O", 0.3382, 0.1441, 0.5867], ["Zr", 0.2922, 0.5664, 0.4473], ["O", 0.3097, 0.4361, 0.5781], ["O", 0.8805, 0.4085, 0.9152], ["O", 0.0454, 0.7467, 0.4112], ["O", 0.9155, 0.0815, 0.5942], ["O", 0.8082, 0.2869, 0.1422], ["O", 0.3378, 0.7292, 0.9354], ["Zr", 0.3127, 0.7267, 0.7408], ["Al", 0.3049, 0.1773, 0.4172], ["Zr", 0.8103, 0.4024, 0.3158], ["O", 0.1591, 0.9524, 0.5645], ["Al", 0.1452, 0.1982, 0.9966], ["Al", 0.7971, 0.1953, 0.5907], ["O", 0.9233, 0.4872, 0.1575], ["Al", 0.6281, 0.3143, 0.133], ["Al", 0.9401, 0.3476, 0.0573], ["Zr", 0.5017, 0.7546, 0.0212], ["O", 0.615, 0.6022, 0.9597], ["O", 0.5781, 0.1481, 0.1346], ["O", 0.0927, 0.3186, 0.1113], ["Zr", 0.6487, 0.6584, 0.7781], ["O", 0.8097, 0.7076, 0.8799], ["O", 0.2154, 0.5407, 0.8313], ["O", 0.8674, 0.7027, 0.2162], ["O", 0.0235, 0.0945, 0.2164], ["Al", 0.033, 0.9955, 0.6746], ["Al", 0.7049, 0.4577, 0.5763], ["O", 0.7042, 0.4652, 0.7466], ["Zr", 0.7826, 0.6241, 0.0571], ["O", 0.8118, 0.3412, 0.529], ["O", 0.9524, 0.9768, 0.826], ["O", 0.1637, 0.2442, 0.4847], ["Zr", 0.7627, 0.8559, 0.253], ["Al", 0.5914, 0.1312, 0.9688], ["O", 0.1634, 0.8834, 0.2346], ["Al", 0.0557, 0.3698, 0.4753], ["Al", 0.7423, 0.3443, 0.8468], ["Zr", 0.9865, 0.7875, 0.8531], ["Zr", 0.6005, 0.0993, 0.3355], ["O", 0.6357, 0.2955, 0.9602], ["Al", 0.3335, 0.3454, 0.1449], ["O", 0.0847, 0.8175, 0.0104], ["O", 0.3706, 0.3403, 0.7814], ["Zr", 0.0194, 0.6056, 0.2747], ["Al", 0.093, 0.2362, 0.2529], ["Al", 0.553, 0.9316, 0.7477], ["O", 0.0569, 0.3843, 0.6385], ["Al", 0.5532, 0.5454, 0.2623], ["O", 0.9798, 0.6241, 0.704], ["O", 0.1496, 0.8015, 0.7729], ["O", 0.9781, 0.3096, 0.3452], ["O", 0.3518, 0.7544, 0.3771], ["O", 0.9006, 0.9182, 0.1239], ["O", 0.6608, 0.2838, 0.3142], ["O", 0.5763, 0.9178, 0.3166], ["O", 0.5982, 0.6954, 0.3519], ["O", 0.4677, 0.591, 0.7229], ["O", 0.304, 0.0261, 0.3445], ["O", 0.4624, 0.2167, 0.3983], ["O", 0.9323, 0.8568, 0.6324], ["O", 0.383, 0.9036, 0.7063], ["O", 0.4875, 0.3874, 0.1751], ["O", 0.5852, 0.8014, 0.628], ["Zr", 0.0355, 0.4795, 0.8062], ["O", 0.6898, 0.4956, 0.1748], ["O", 0.1919, 0.0471, 0.0648], ["Zr", 0.1938, 0.6436, 0.0173], ["Zr", 0.2021, 0.8547, 0.4138], ["O", 0.7432, 0.0633, 0.9666], ["O", 0.5576, 0.3769, 0.5814], ["O", 0.2461, 0.6966, 0.5701], ["O", 0.5632, 0.8078, 0.8549], ["O", 0.7364, 0.6267, 0.5874], ["O", 0.9076, 0.5411, 0.4211], ["O", 0.7708, 0.0429, 0.2742], ["O", 0.4681, 0.655, 0.1746], ["O", 0.0196, 0.6053, 0.9519], ["O", 0.5221, 0.0568, 0.849], ["O", 0.7826, 0.2117, 0.7562], ["Al", 0.539, 0.3594, 0.417], ["Al", 0.2853, 0.3909, 0.9102], ["O", 0.4406, 0.488, 0.3735], ["O", 0.1346, 0.4925, 0.3974], ["O", 0.2889, 0.4782, 0.0491], ["O", 0.6772, 0.7819, 0.1067], ["Al", 0.6488, 0.7379, 0.4979], ["O", 0.6635, 0.4805, 0.4103], ["Al", 0.8098, 0.0578, 0.8211], ["Al", 0.4411, 0.438, 0.6753], ["Zr", 0.2174, 0.2716, 0.6721], ["Al", 0.4749, 0.7904, 0.2784], ["O", 0.1578, 0.0973, 0.7381], ["O", 0.1408, 0.3165, 0.86], ["O", 0.9724, 0.182, 0.9875], ["O", 0.1776, 0.6351, 0.1984], ["Al", 0.7981, 0.9577, 0.5723], ["O", 0.7187, 0.9696, 0.7175], ["O", 0.3065, 0.2546, 0.0106], ["Zr", 0.923, 0.6917, 0.5453], ["Al", 0.2894, 0.9815, 0.1833], ["O", 0.6999, 0.0893, 0.5066]]}, "structure_after_r2scan": {"lattice_angstrom": [[10.966, 0.057, -0.121], [0.057, 10.904, 0.025], [-0.121, 0.025, 10.729]], "sites_fractional": [["Al", 0.0673, 0.9399, 0.1174], ["O", 0.7824, 0.834, 0.4574], ["O", 0.2593, 0.2601, 0.2713], ["Al", 0.279, 0.0152, 0.6649], ["Zr", 0.8621, 0.1018, 0.1192], ["O", 0.4124, 0.8849, 0.144], ["O", 0.338, 0.1429, 0.5903], ["Zr", 0.288, 0.5671, 0.4348], ["O", 0.3066, 0.4367, 0.5718], ["O", 0.8795, 0.4113, 0.9145], ["O", 0.043, 0.7479, 0.4101], ["O", 0.9166, 0.0823, 0.5978], ["O", 0.8081, 0.2872, 0.1432], ["O", 0.3374, 0.7264, 0.9341], ["Zr", 0.309, 0.7251, 0.738], ["Al", 0.3079, 0.1748, 0.4192], ["Zr", 0.8089, 0.4017, 0.3164], ["O", 0.1582, 0.9533, 0.567], ["Al", 0.1437, 0.199, 0.9969], ["Al", 0.7988, 0.1967, 0.5906], ["O", 0.9203, 0.4874, 0.1563], ["Al", 0.6277, 0.3127, 0.1322], ["Al", 0.9383, 0.3471, 0.0583], ["Zr", 0.501, 0.7575, 0.0191], ["O", 0.6133, 0.6036, 0.9569], ["O", 0.5748, 0.1483, 0.1319], ["O", 0.0904, 0.3176, 0.1139], ["Zr", 0.6468, 0.6603, 0.775], ["O", 0.8107, 0.7038, 0.8792], ["O", 0.2153, 0.5394, 0.8324], ["O", 0.867, 0.704, 0.2127], ["O", 0.0264, 0.0951, 0.2215], ["Al", 0.0356, 0.9954, 0.6792], ["Al", 0.7003, 0.4596, 0.5748], ["O", 0.7016, 0.4673, 0.7458], ["Zr", 0.7801, 0.6219, 0.0561], ["O", 0.8087, 0.3437, 0.5295], ["O", 0.9557, 0.9766, 0.8311], ["O", 0.1646, 0.2421, 0.4817], ["Zr", 0.764, 0.8567, 0.2495], ["Al", 0.5922, 0.1319, 0.9655], ["O", 0.166, 0.8817, 0.2347], ["Al", 0.0575, 0.3679, 0.476], ["Al", 0.7421, 0.3455, 0.846], ["Zr", 0.9856, 0.785, 0.8518], ["Zr", 0.6007, 0.0985, 0.3337], ["O", 0.6361, 0.2961, 0.958], ["Al", 0.3366, 0.342, 0.1483], ["O", 0.0878, 0.8137, 0.0118], ["O", 0.3699, 0.3442, 0.7817], ["Zr", 0.0178, 0.6048, 0.2736], ["Al", 0.0955, 0.2365, 0.2586], ["Al", 0.5556, 0.9334, 0.7457], ["O", 0.0584, 0.3815, 0.6392], ["Al", 0.5546, 0.5466, 0.2636], ["O", 0.9783, 0.6232, 0.7037], ["O", 0.1469, 0.7989, 0.7721], ["O", 0.9759, 0.3085, 0.3468], ["O", 0.3545, 0.7561, 0.3779], ["O", 0.9043, 0.9194, 0.1226], ["O", 0.6623, 0.2806, 0.3141], ["O", 0.5781, 0.9169, 0.3175], ["O", 0.5996, 0.6953, 0.3504], ["O", 0.4651, 0.5936, 0.7185], ["O", 0.3054, 0.0241, 0.3478], ["O", 0.4639, 0.2143, 0.3999], ["O", 0.9333, 0.8562, 0.6365], ["O", 0.3821, 0.8989, 0.7047], ["O", 0.4894, 0.384, 0.179], ["O", 0.588, 0.8068, 0.6262], ["Zr", 0.0357, 0.4794, 0.808], ["O", 0.6879, 0.495, 0.1726], ["O", 0.1896, 0.0467, 0.0641], ["Zr", 0.1983, 0.6427, 0.0229], ["Zr", 0.2028, 0.8525, 0.4177], ["O", 0.7438, 0.0649, 0.969], ["O", 0.5544, 0.3799, 0.5795], ["O", 0.242, 0.6953, 0.5631], ["O", 0.5663, 0.8109, 0.8549], ["O", 0.7344, 0.6278, 0.5851], ["O", 0.9034, 0.5448, 0.4176], ["O", 0.7696, 0.042, 0.2717], ["O", 0.4678, 0.6557, 0.1723], ["O", 0.0259, 0.6027, 0.9553], ["O", 0.521, 0.0597, 0.8433], ["O", 0.7841, 0.213, 0.7574], ["Al", 0.5369, 0.358, 0.4121], ["Al", 0.285, 0.3915, 0.9121], ["O", 0.4377, 0.4895, 0.3708], ["O", 0.1281, 0.4902, 0.3974], ["O", 0.2896, 0.476, 0.0546], ["O", 0.6753, 0.784, 0.1047], ["Al", 0.6496, 0.7434, 0.4958], ["O", 0.659, 0.4795, 0.4058], ["Al", 0.814, 0.0595, 0.825], ["Al", 0.4377, 0.4405, 0.6718], ["Zr", 0.2197, 0.2711, 0.6733], ["Al", 0.4753, 0.7911, 0.2788], ["O", 0.1608, 0.0969, 0.7437], ["O", 0.1414, 0.3167, 0.8607], ["O", 0.9702, 0.1839, 0.9857], ["O", 0.1826, 0.6306, 0.21], ["Al", 0.8001, 0.9588, 0.5753], ["O", 0.7221, 0.9707, 0.7209], ["O", 0.3052, 0.2534, 0.0126], ["Zr", 0.921, 0.693, 0.5424], ["Al", 0.2886, 0.9808, 0.1848], ["O", 0.703, 0.0898, 0.506]]}, "run_times": ["r²SCAN and HSE06 on the channel's crystal in our DFT code (4 atoms): 11 s on 16 vCPUs (Intel Xeon).", "melt, quench and vibrations of the glass with PET-MAD, 6 runs (108 atoms): 985 to 3,198 s each on 4 vCPUs (AMD EPYC, Intel Xeon).", "r²SCAN relaxation of the glass in our DFT code, 6 runs (108 atoms): 69 to 282 s each on 16 vCPUs (AMD EPYC, Intel Xeon).", "levels of the glass in our DFT code, once with HSE06 and twice with dielectric-dependent PBE0, 6 runs (108 atoms): 236 to 320 s each on 16 vCPUs (AMD EPYC).", "melt and quench of the insulator on the channel with PET-MAD, 10 runs (293 atoms): 756 to 1,630 s each on 16 vCPUs (AMD EPYC, Intel Xeon).", "r²SCAN relaxation of the stack in our DFT code, 10 runs (383 atoms): 380 to 723 s each on 16 vCPUs (AMD EPYC, Intel Xeon)."]}